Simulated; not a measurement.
{"formula": "C10H14N3O8P", "space_group": "P-1", "property": "refractive index and optical absorption", "method": {"name": "r²SCAN+rVV10 by independent particles, moved to HSE06's gap, without excitons, local fields, phonons or spin–orbit coupling", "program": "dft", "known_error": "In our tests on three crystals of molecules or rare-gas atoms the refractive index was 6 to 9% too high, partly because their relaxed cells are denser than the measured ones."}, "notes": ["Local fields, which are strong in a molecule or a molecular ion, would lower the index most along its bonds, and can halve the birefringence, though they hardly changed a carbonate's.", "The onsets rest on HSE06's gap, which is too narrow in such crystals, and leave out excitons, which lower a real edge and so take back much of that error, or reverse it. In our two tests, that gap lay 0.3 and 0.4 eV above the measured edge of absorption.", "Coordinates of k are in the reciprocal axes of the conventional cell.", "The remaining notes are on the crystal's structure and ground state.", "In a crystal of molecules, the gap in r²SCAN+rVV10 was typically 35 to 45% narrower than by G₀W₀ in our tests."], "caution": "The crystal's structure or ground state is in some doubt; see the notes after the results.", "structure": {"cell": {"a": 6.791, "b": 10.573, "c": 10.597, "alpha": 107.92, "beta": 101.11, "gamma": 104.46}, "sites": [["C", "2i", 0.0252, 0.374, 0.3407], ["C", "2i", 0.1508, 0.8778, 0.9195], ["C", "2i", 0.2045, 0.3564, 0.1075], ["C", "2i", 0.2064, 0.6021, 0.9086], ["C", "2i", 0.2226, -0.0089, 0.5597], ["C", "2i", 0.2293, 0.9344, 0.4169], ["C", "2i", 0.3137, 0.0178, 0.3501], ["C", "2i", 0.3239, 0.1441, 0.624], ["C", "2i", 0.3928, 0.1629, 0.4176], ["C", "2i", 0.3948, 0.2273, 0.5542], ["H", "2i", 0.073, 0.9461, 0.7737], ["H", "2i", 0.1604, 0.4713, 0.3882], ["H", "2i", 0.0602, 0.2938, 0.3769], ["H", "2i", 0.1127, 0.6061, 0.6298], ["H", "2i", 0.1636, 0.3316, -0.0041], ["H", "2i", 0.1281, 0.4883, 0.8588], ["H", "2i", 0.1526, 0.9118, 0.0282], ["H", "2i", 0.2973, 0.4679, 0.1619], ["H", "2i", 0.2378, 0.6345, 0.0205], ["H", "2i", 0.2983, 0.2925, 0.132], ["H", "2i", 0.3136, 0.9095, 0.9134], ["H", "2i", 0.3207, 0.9706, 0.2458], ["H", "2i", 0.3552, 0.6313, 0.8835], ["H", "2i", 0.4593, 0.3408, 0.606], ["P", "2i", 0.0344, 0.6853, 0.8439], ["O", "2i", 0.019, 0.9345, 0.8504], ["O", "2i", 0.112, 0.7036, 0.3999], ["O", "2i", 0.1366, 0.7429, 0.2138], ["O", "2i", 0.1322, 0.9194, 0.6178], ["O", "2i", 0.3838, 0.1483, 0.8465], ["O", "2i", 0.3669, 0.3387, 0.8142], ["O", "2i", 0.4614, 0.6233, 0.5963], ["O", "2i", 0.5006, 0.1874, 0.2318], ["N", "2i", 0.153, 0.7847, 0.3397], ["N", "2i", 0.3581, 0.2144, 0.7712], ["N", "2i", 0.4831, 0.2475, 0.3467]], "relaxed_in": "r²SCAN+rVV10", "starting_structure": "a measured one from the Crystallography Open Database"}, "values": {"refractive_index_at_long_wavelengths": 1.84, "electronic_permittivity": 3.38, "refractive_index_at_589_nm": 1.96, "refractive_index_at_589_nm_by_polarisation": {"at 19° from a": 1.57, "at 48° from c": 2.06, "at 37° from b": 2.19}, "birefringence_at_long_wavelengths": 0.48, "birefringence_at_589_nm": 0.626, "abbe_number": 6.7, "onset_of_direct_absorption_at_1_per_μm_eV": 3.02, "onset_above_band_gap_eV": 0.0, "onset_of_direct_absorption_at_10_per_μm_eV": 3.06, "direct_absorption_at_589_nm_per_μm": 0, "efficiency_of_an_ideal_solar_cell_0.5_μm_thick_by_direct_absorption_percent": 4.3}, "ground_state": {"method": "r²SCAN+rVV10", "program": "dft", "energy_above_hull_meV_per_atom": 550, "magnetic_order": "none"}, "notes_on_the_results": {"notes": ["Every transition is moved up by 0.74 eV, which makes the least direct gap 3.02 eV, as in HSE06. That is also its band gap.", "The transition across r²SCAN+rVV10's least direct gap, at a point near k = (0.39, −0.5, 0.29), is weak: its Kane energy 2|p|²/m is 0.03 eV, as a mean over polarisations. The first transition at that point whose mean Kane energy is 1 eV or more lies 2.06 eV higher. But absorption is strong just above that gap, so the transition across the least direct gap doesn't describe the edge.", "Some polarisation reaches 1 per μm at 3.02 eV, and at 3.45 eV all of them do, a spread of 0.43 eV. The first polarisation lies at 47° from c and the last at 27° from a, 69° apart.", "Up to 10 eV, the mean ε₂, smoothed by 0.1 eV, has 5 peaks, of which the lowest in energy and the most prominent are 4.6 at 3.5 eV, 3.6 at 5.2 eV, 0.89 at 6.4 eV and 1.6 at 8.0 eV.", "Sunlight (AM1.5G) offers 1.8 mA/cm² above the band gap of 3.02 eV, of which a film 500 nm thick on a mirror, with no reflection at its front, absorbs 1.7. With only the radiative loss of a perfect absorber with that gap, a film's efficiency would be 4.3%.", "The remaining notes are on the crystal's structure and ground state.", "The crystal's relaxation moved far from the starting structure.", "Its volume ends 10% smaller and its cell's a ends 8% shorter than in the measured structure from which it began. The calculation leaves out thermal and zero-point expansion."]}, "run_times": {"this_property": ["HSE06 single point with band energies (72 atoms, 16 k-points, bands at 6 k-points): 34 s on 32 vCPUs (AMD EPYC).", "r²SCAN+rVV10 single point with independent-particle optics (72 atoms, 36 k-points, 289 bands, k·p interpolation between the k-points): 60 s on 16 vCPUs (AMD EPYC).", "r²SCAN+rVV10 single point with independent-particle optics (72 atoms, 36 k-points, 1 k-point for the optics, 92 empty bands): 41 s on 16 vCPUs (AMD EPYC).", "Together these used 45 vCPU-minutes."]}}